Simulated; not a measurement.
{"formula": "HfCu4Al8", "space_group": "I4/mmm", "property": "electric field gradients and quadrupole couplings", "method": {"name": "r²SCAN", "program": "dft", "known_error": "In our tests on 74 crystals, 83 quadrupole couplings of various elements lay typically 10% from the measured ones, and within 25% four times in five, though small ones can be far off."}, "notes": ["The gradients are for atoms at rest. Vzz is the tensor's principal value of largest size. A coupling is the size of eQVzz/h, for the isotope's tabulated quadrupole moment Q (Stone, IAEA, INDC(NDS)-0833, 2021). A site's number counts its element's sites in the structure's order.", "Spin–orbit coupling is left out, which can move the gradients at and beside Hf. In our tests it moved some heavy elements' by next to nothing, and Bi's in Bi₂Se₃ by over half."], "caution": "Some of these results are doubtful; see the notes after them.", "structure": {"cell": {"a": 8.637, "c": 5.016}, "sites": [["Hf", "2a", 0, 0, 0], ["Cu", "8f", 0.25, 0.25, 0.25], ["Al", "8i", 0.3454, 0, 0], ["Al", "8j", 0.2853, 0.5, 0]], "relaxed_in": "r²SCAN", "starting_structure": "a calculated one, made by putting other elements into a structure from the Materials Project or the Crystallography Open Database and relaxing it with the learned potential PET-OMat"}, "values": {"sites": {"Hf": {"Vzz_1e21_V_per_m2": -4.44, "asymmetry": 0.0, "isotope": "177Hf", "quadrupole_coupling_size_MHz": 362, "highest_NQR_line_MHz": 77.5}, "Cu": {"Vzz_1e21_V_per_m2": -2.0, "asymmetry": 0.31, "Vzz_axis": "towards a neighbouring Cu", "isotope": "63Cu", "quadrupole_coupling_size_MHz": 10.6, "highest_NQR_line_MHz": 5.39}, "Al1": {"Vzz_1e21_V_per_m2": 1.46, "asymmetry": 0.51, "isotope": "27Al", "quadrupole_coupling_size_MHz": 5.19, "highest_NQR_line_MHz": 1.49}, "Al2": {"Vzz_1e21_V_per_m2": 1.61, "asymmetry": 0.24, "isotope": "27Al", "quadrupole_coupling_size_MHz": 5.69, "highest_NQR_line_MHz": 1.69}}}, "ground_state": {"method": "r²SCAN", "program": "dft", "energy_above_hull_meV_per_atom": 48, "magnetic_order": "none"}, "notes_on_the_results": {"notes": ["By Löwdin's projections, Cu's d orbitals hold 9.70 electrons, and dxy + dx²−y² − (dxz + dyz)/2 − dz² is −0.03, with z along the axis of Vzz. These counts move charge from anions to cations, so they compare only between sites with like neighbours, and to about 0.03 electron. A positive imbalance makes Vzz more positive, but uneven p orbitals, which aren't counted, often outweigh it.", "At Hf, Al1 and Al2, a coarser mesh of k-points may change the gradient by up to a quarter, or by 0.04 × 10²¹ V/m² where it is small."]}, "run_times": {"this_property": ["r²SCAN single point with electric field gradients (13 atoms, 1,215 k-points): 11 s on 16 vCPUs (AMD EPYC).", "r²SCAN single point with electric field gradients (13 atoms, 500 k-points): 18 s on 4 vCPUs (AMD EPYC).", "r²SCAN single point (13 atoms, 500 k-points): 24 s on 4 vCPUs (AMD EPYC).", "Together these used 5.7 vCPU-minutes."]}}